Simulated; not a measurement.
{"reaction": "Mg(acac)2(NCMe) → Mg(acac)2 + MeCN", "what": "Loss of NCMe from (acetonitrile)bis(acetylacetonato)magnesium as a neutral molecule, in the gas", "ligands": {"acac": "acetylacetonato", "NCMe": "acetonitrile"}, "about": "Each species is calculated as one uncharged molecule in vacuum, in its lowest form found, whatever its form in a real solid, liquid or vapour. Molecules are chosen to fill series, and some have never been made.", "series": ["Loss of L from Mg(acac)2L as a neutral molecule, in the gas"], "method": {"program": "The DFT code, in Gaussian basis sets, with all electrons and scalar relativity (X2C).", "structures": "Shapes, conformers and spins were searched with the learned potential OrbMol-v2. The lowest few of each spin were then relaxed in PBE0-D3(BJ), which also gave the harmonic vibrations. That used x2c-TZVPPall on C and H, and the energies' basis on other atoms.", "energies": "Single points on those structures, each with a search for lower electronic states, in x2c-TZVPPall (quadruple zeta from K on) with added diffuse functions, and with no counterpoise correction. Open shells are unrestricted, and so is a singlet where that lowers it. Each species has the spin that is lowest in ωB97M-V, which is the main method. ωB97M(2) is a double hybrid.", "CCSD(T)": "On restricted Hartree–Fock orbitals, in x2c-TZVPPall, plus MP2's change on going to x2c-QZVPPall with added diffuse functions. Hf to Hg instead have cc-pwCVTZ-PP and cc-pwCVQZ-PP, with core potentials. The valence is correlated, with any shells just under it, and the rest is frozen. It isn't extrapolated to a complete basis.", "thermal_terms": "An ideal gas at 1 bar, of rigid rotors with PBE0-D3(BJ)'s unscaled harmonic vibrations. The entropy of modes under about 100 cm⁻¹ is damped by Grimme's formula. Only one conformer counts, so entropies and free energies of floppy molecules are rough. All the methods share these terms, and the spin–orbit shift.", "charges_and_bond_orders": "Intrinsic charges and spin populations come from the DFT code's own form of intrinsic atomic orbitals, and bond orders are Wiberg–Mayer indices in similar orbitals.", "spin_orbit_coupling": "Only degenerate radicals' first-order lowering is counted, from their PBE0 orbitals, or for a free atom from the DFT code's built-in PBE atom."}, "check_against_measurements": "This reaction counts as unchecked, as the check had too few cases like it. On 25 measured binding enthalpies of neutral ligands (mostly CO on transition metals, and amines and ethers on group 13), ωB97M-V is off by a mean of 13 kJ/mol (12%), and misses the marks that were set beforehand.", "check_of_the_search": "Of 139 random reactions that were searched again, with 2.5 times the effort and other random starts, 0 of 263 species and 2 of 32 saddles came out over 4 kJ/mol lower. The largest fall in a barrier was 41 kJ/mol (13%). The reaction enthalpies moved by a mean of 0.1 kJ/mol (0.04%). That leaves out 1 whose repeat hadn't ended.", "products_less_reactants": {"enthalpy_at_298_K_kJ_per_mol": {"ωB97M-V": 27.4, "PBE0-D3(BJ)": 26.1, "r²SCAN-D4": 29.9, "ωB97M(2)": 28.8, "CCSD(T)": 28.2}, "agreement": "The 5 values agree on its sign. They span 4 kJ/mol, or 14% of ωB97M-V's.", "its_parts_kJ_per_mol": {"ωB97M-V electronic energy": 32.2, "spin–orbit shift": 0.0, "PBE0-D3(BJ) zero-point energy": -2.1, "heating to 298 K": -2.6}, "PBE0-D3(BJ)_entropy_at_298_K_J_per_mol_K": 119, "ωB97M-V_Gibbs_energy_at_1_bar_kJ_per_mol": {"298 K": -8, "500 K": -35, "700 K": -62}, "D3(BJ)_dispersion's_part_of_PBE0's_value_kJ_per_mol": 9.5}, "the_broken_bond_in_PBE0-D3(BJ)": {"ligand": "NCMe", "distances_Å": {"Mg–N": 2.198}, "bond_order": 0.13, "relaxed_force_constant_N_per_m": 54, "ligand's_intrinsic_charge_e": 0.06, "ligand's_Bader_charge_e": 0.02, "electronic_energy_to_part_the_unrelaxed_fragments_kJ_per_mol": 70, "their_relaxation_afterwards_kJ_per_mol": {"the rest": -39, "the ligand": 0}}, "ceilings_on_the_rate": {"method": "A rough ceiling, as no path was searched: the equilibrium constant, times the rate at which the two products would rejoin if every collision of hard spheres 5 Å across did so, and at most kT/h. A barrier to rejoining, a change of spin or the need to line up makes the real rate lower, perhaps by powers of ten. It's the forward rate alone, in the high-pressure limit, so a small molecule at a reactor's pressure can be far slower, and a surface far faster. The rates aren't checked against measurements, and an error of 10 kJ/mol changes one 8-fold at 300 °C. The methods share their entropies, whose error can be tenfold too, and isn't in the spread.", "200 °C": "In every method it's at the cap that kT/h sets, 10^13.0 per s, so the energies don't limit it.", "300 °C": "In every method it's at the cap that kT/h sets, 10^13.1 per s, so the energies don't limit it.", "400 °C": "In every method it's at the cap that kT/h sets, 10^13.1 per s, so the energies don't limit it."}, "species": [{"species": "Mg(acac)2(NCMe)", "name": "(acetonitrile)bis(acetylacetonato)magnesium", "formula": "C12H17MgNO4", "spin": "singlet", "starts_relaxed": {"by the learned potential": 48, "by DFT, until clearly higher": 3}, "in_PBE0-D3(BJ)": {"bonds_to_the_centre": [{"ligand": "acac", "count": 2, "binds": "by 2 of its 2 possible donor atoms", "distances_Å": {"Mg–O": [1.976, 2.002]}, "sum_of_those_bonds'_orders": 0.28, "ligand's_intrinsic_charge_e": -0.85}, {"ligand": "NCMe", "count": 1, "distances_Å": {"Mg–N": 2.198}, "bond_order": 0.13, "relaxed_force_constant_N_per_m": 54, "ligand's_intrinsic_charge_e": 0.06}], "angles_degrees": {"N–Mg–O": [86, 117], "O–Mg–O": [89, 95, 126, 172]}, "centre's_charge_e": {"intrinsic": 1.64, "Bader": 1.78}, "dipole_moment_D": 6.24, "highest_filled_level_eV": -5.96, "orbital_gap_eV": 5.34, "zero_point_energy_kJ_per_mol": 715.7, "entropy_at_298_K_J_per_mol_K": 671, "strongest_harmonic_infrared_bands_[cm⁻¹,km/mol]": [[497, 175], [1456, 270], [1547, 594], [1571, 811], [1666, 1058]], "atoms_Å": "Mg 0.000 0.000 0.000; C 3.797 2.027 -0.046; C 2.512 1.444 -0.566; O 1.735 0.955 0.294; C 2.264 1.480 -1.946; C 1.107 0.966 -2.544; C 0.953 1.066 -4.036; O 0.157 0.412 -1.926; H 4.417 2.453 -0.832; H 4.355 1.244 0.472; H 3.567 2.797 0.693; H 3.010 1.929 -2.586; H 0.031 1.604 -4.263; H 1.794 1.564 -4.515; H 0.844 0.060 -4.448; C 0.665 -3.880 1.684; C -0.089 -2.737 1.064; O 0.573 -1.681 0.866; C -1.442 -2.908 0.753; C -2.244 -1.911 0.178; C -3.687 -2.219 -0.114; O -1.851 -0.755 -0.123; H 0.043 -4.758 1.846; H 1.504 -4.143 1.037; H 1.088 -3.552 2.636; H -1.897 -3.865 0.968; H -3.864 -2.096 -1.184; H -3.973 -3.226 0.187; H -4.319 -1.492 0.400; C -1.937 3.368 2.793; C -1.351 2.352 1.951; N -0.887 1.547 1.284; H -1.813 4.347 2.329; H -3.000 3.169 2.929; H -1.444 3.370 3.765"}}, {"species": "Mg(acac)2", "name": "bis(acetylacetonato)magnesium", "formula": "C10H14MgO4", "spin": "singlet", "starts_relaxed": {"by the learned potential": 32, "by DFT, until clearly higher": 1}, "in_PBE0-D3(BJ)": {"bonds_to_the_centre": [{"ligand": "acac", "count": 2, "binds": "by 2 of its 2 possible donor atoms", "distances_Å": {"Mg–O": [1.942, 1.942]}, "sum_of_those_bonds'_orders": 0.32, "ligand's_intrinsic_charge_e": -0.83}], "angles_degrees": {"O–Mg–O": [93, 118]}, "centre's_charge_e": {"intrinsic": 1.66, "Bader": 1.77}, "dipole_moment_D": 0.0, "highest_filled_level_eV": -6.64, "orbital_gap_eV": 5.39, "zero_point_energy_kJ_per_mol": 594.4, "entropy_at_298_K_J_per_mol_K": 547, "strongest_harmonic_infrared_bands_[cm⁻¹,km/mol]": [[547, 156], [1452, 447], [1520, 630], [1573, 917], [1651, 1184]], "atoms_Å": "Mg 0.000 0.000 0.000; C -1.917 2.433 2.884; C -1.479 1.197 2.156; O -0.734 1.383 1.150; C -1.909 -0.053 2.619; C -1.576 -1.283 2.035; C -2.111 -2.546 2.641; O -0.843 -1.427 1.013; H -2.450 3.083 2.188; H -1.032 2.980 3.217; H -2.553 2.216 3.739; H -2.544 -0.071 3.492; H -1.272 -3.189 2.917; H -2.732 -2.364 3.515; H -2.689 -3.083 1.887; C 4.027 -0.095 -1.298; C 2.530 -0.033 -1.365; O 1.925 -0.063 -0.254; C 1.909 0.052 -2.618; C 0.524 0.116 -2.825; C 0.000 0.206 -4.227; O -0.348 0.107 -1.908; H 4.389 0.743 -0.698; H 4.321 -1.009 -0.778; H 4.495 -0.068 -2.280; H 2.545 0.069 -3.491; H -0.595 1.116 -4.325; H 0.792 0.207 -4.973; H -0.672 -0.635 -4.408"}}, {"species": "MeCN", "name": "acetonitrile", "formula": "C2H3N", "smiles": "CC#N", "spin": "singlet"}], "run_times": ["search over shapes, conformers and spins, with the learned potential OrbMol-v2, 3 runs (6 to 35 atoms): 12 to 470 s each on 4 vCPUs (AMD EPYC).", "PBE0-D3(BJ) relaxations and vibrations, in the DFT code, 2 runs (29 to 35 atoms): 224 to 594 s each on 16 vCPUs (AMD EPYC).", "single points in four functionals, with PBE0's charges and bond orders, in the DFT code, 2 runs (29 to 35 atoms): 150 to 329 s each on 16 vCPUs (AMD EPYC).", "PBE0-D3(BJ) relaxations and vibrations, in the DFT code (6 atoms): 22 s on 4 vCPUs (AMD EPYC).", "single points in four functionals, with PBE0's charges and bond orders, in the DFT code (6 atoms): 14 s on 4 vCPUs (AMD EPYC).", "CCSD(T) in a triple-zeta basis, and MP2 in a quadruple-zeta one, in the DFT code, 2 runs (29 to 35 atoms): 49 to 91 s each on one H200.", "CCSD(T) in a triple-zeta basis, and MP2 in a quadruple-zeta one, in the DFT code (6 atoms): 6 s on 4 vCPUs (AMD EPYC).", "PBE0-D3(BJ) single points of the two unrelaxed fragments, in the DFT code (29 atoms): 25 s on 16 vCPUs (AMD EPYC)."]}